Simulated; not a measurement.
{"title": "Selective deposition: binding and first reactions of Ru(EtCp)(dmpd) [(2,4-dimethylpentadienyl)(ethylcyclopentadienyl)ruthenium] on bare Cu(111)", "notation": "A star marks what is bound to the surface. EtCp is ethylcyclopentadienyl and dmpd is 2,4-dimethylpentadienyl.", "series": [{"series": "Selective deposition: Ru(EtCp)(dmpd) [(2,4-dimethylpentadienyl)(ethylcyclopentadienyl)ruthenium] on each surface", "what_changes": "the surface"}, {"series": "Selective deposition: each precursor on bare Cu(111)", "what_changes": "the precursor"}], "method": {"slab": "The slab was cut from the bulk crystal, with 4 atomic layers. The lowest 2 are held at the bulk's places. For this record DFT relaxed all but the 32 held atoms of the slab's 64 (Cu₆₄), in a periodic cell of 10.07 by 10.07 Å at 120° (0.88 nm²) that is 27.5 Å high.", "dft": "Plane-wave PAW DFT, with a cutoff of 510 eV (around which the plane waves fade out), a 4×4 mesh of k-points shifted from Γ by 0.5 and 0.5 of a step, Gaussian smearing of 0.2 eV and a dipole correction. Each gas is one molecule in a box, at the same cutoff. Structures were converged on r²SCAN+rVV10's own forces, to 0.03 eV/Å unless a doubt says otherwise, by our optimiser, in which a learned potential only chooses the next point. Each energy is then a single point with a search for lower electronic states, magnetic ones included. The values in optB88-vdW, rev-vdW-DF2 and RPBE are such single points on r²SCAN+rVV10's structures, and not those methods' own minima or saddles. RPBE has no dispersion term, so can put a state that dispersion binds, as it does a large adsorbed molecule, far too high.", "search_for_poses": "Poses of the whole molecule were proposed by the learned potential PET-MAD-S 1.6.0 and another learned potential, from 240 starts and by brief heating. DFT relaxed 7 of the lowest. The bound state is the lowest that stayed whole, of those and of the reactions' own starts, and a lower one may exist.", "search_for_reactions": "The sorts of reaction were chosen by rule, from the molecule's groups and the face's sites. Each was searched with the potential PET-MAD (PET-MAD-S 1.6, learned from r²SCAN without spin), with D3(BJ) added, from many docked starts at a few sites of each kind and from the lowest poses, by climbing from half-made bonds and by driving them. DFT followed the likeliest paths of the likeliest sorts, going by their tops and by how firmly their products are held. A product is its own path's, and a lower one may lie at another site. A saddle has a negative curvature in DFT, and was followed down on both sides. No barrier was searched for between the gas, the bound state and a path's own start. A lower path, or another reaction altogether, may exist.", "warnings": "The optimiser's points go through the program's interface for dynamics, which can warn of a trajectory's energy whenever the search jumps to an unrelated structure. A real change of electronic state at a given structure shows against its single point, and is then listed as a doubt.", "states": "All of these are r²SCAN+rVV10's, unless a key names another method. An atom's number is its place in the cell, and a bonded neighbour is any atom within about 1.3 times the sum of the covalent radii, which at a saddle can be a mere contact. Energies count from the surface before the step, with any arriving gas far away. An imaginary wavenumber is from DFT's curvature along a direction that the optimiser's model gave, so its size is a lower limit. Atoms' moments are Hirshfeld's. Where a molecule has no bound empty level, its LUMO is a state of its box. A d band's centre is taken from 10 eV below the Fermi level to 5 eV above. The dipole is the whole cell's, and is positive where its positive end is on top. Lists of vibrations hold the other atoms still, and so can give a smaller imaginary one. Positions are those of the molecule and the atoms that hold it, with the vacuum along +z."}, "known_errors": ["This method's transition states missed our check against measurements: r²SCAN+rVV10 put 18 of 19, mostly of small molecules on silicon and metals, lower against the gas than experiments do, and was off by 0.38 eV on average (76% of their mean size, or 3.7 decades in a rate at 250 °C), and rev-vdW-DF2 by 0.30 eV (59%). A second check judged r²SCAN+rVV10's mean errors by pass marks that we fixed beforehand. Its measurements are mostly of small molecules, and its desorptions mostly of weakly bound ones, near 200 K. The 55 free-energy barriers to desorption from metals were 22% off, mostly too high, which passes, but is no better than guessing one value for all (rev-vdW-DF2 was 30% off, mostly too low, and misses). Without Au and Ag r²SCAN+rVV10's error is 32%, which would miss. The 31 on bare oxides and graphite were 18% off, which passes (rev-vdW-DF2 was 29% off, and misses). The 20 prefactors of desorption were 1.5 decades off, mostly too high, which only just passes, but is no better than guessing one value for all. The 16 free-energy barriers to a first reaction on metals were 26% off, mostly too low, which misses (rev-vdW-DF2 was 26% off, mostly too low, and misses). The 14 free-energy barriers to a layer's decomposition on metals were 51% off, mostly too high, which misses, and is no better than guessing one value for all (rev-vdW-DF2 was 50% off, and misses). The worst was four times too high, in a perfect layer that left its fragments no free site, and 3 more layers gave no value. The 10 chances that a precursor reacts at a collision were 4.2 decades off, too high in 8, which misses, and is no better than guessing one value for all (rev-vdW-DF2 was 4.0 decades off, too high in 8, and misses). About half of those references are our estimates from the dose that saturates a face, whereas the calculation is for its best site. The 12 chances that H₂ or CH₄ reacts at a collision with a metal were 1.6 decades off, too high in 12, which passes (rev-vdW-DF2 was 1.0 decades off, too high in 10, and passes). The 43 full layers' densities were 27% off, which misses. On metals the outcome was right for 42 of 43 molecules that react on heating, and 18 of 27 that leave whole, which misses. Another 5 of its slowest cases hadn't ended. No rate was checked for a precursor of Mo, Ru or Hf, on a native oxide, or for any precursor on a layer.", "In r²SCAN+rVV10, 39 bound states moved by 0.02 eV on average (1% of the binding), and by 0.2 eV at most. The tops of 34 fastest reactions moved by 0.11 eV (11% of the barrier): four were lower by 0.1 to 0.5 eV, and three were higher, the worst by 0.8 and 1.2 eV. Once a slower reaction's top fell by 0.5 eV, which made it the fastest. Both searches share their potentials and their rules for sites, so they can miss the same path.", "Outside the rates, energies are electronic ones, extrapolated to no smearing, with no zero-point, thermal or entropy terms and no spin–orbit coupling. They hold for this slab and coverage, and the slab's size wasn't varied for this case.", "The face is one ideal slab, without steps, defects or impurities other than any that its description names, and it carries one such molecule in each cell.", "These are calculated steps on ideal slabs, and no forecast of whether or where a film grows, even where the methods agree. A rule that we built on such steps called 22 of 50 published cases of selective deposition rightly (44%), where always saying “no selectivity” gets 25."], "doubts": ["Some of these results are doubtful; see the notes after them."], "binding": {"value": {"quantity": "adsorption energy, which is negative where it binds. With its sign turned it's the barrier to desorption, if none lies in the way of adsorption", "eV": {"r²SCAN+rVV10": -1.16, "optB88-vdW": -1.16, "rev-vdW-DF2": -0.9, "RPBE": 0.52}, "agreement": "The slab's 3 methods with dispersion agree on the sign, and span 0.26 eV, or 22% of r²SCAN+rVV10's value. RPBE, without dispersion, has the opposite sign to r²SCAN+rVV10."}, "relaxed_poses_above_the_lowest_in_r²SCAN+rVV10_eV": "0.00, 0.00, 0.03, 0.09, 0.10, 0.11, 0.23. These are the relaxations' own energies, before any search for a lower magnetic state.", "held_by": "no bond or hydrogen bond, going by distances", "shortest_distances_Å": {"its H to the face's Cu": 2.24}, "states": {"the surface alone": {"bonded_neighbours_Å": {"Cu49": "9 Cu at 2.50 to 2.52", "Cu50": "9 Cu at 2.50 to 2.52"}, "bader_charges_e": {"Cu49": -0.03, "Cu50": -0.03}, "work_function_eV": 4.93, "d_band_centres_from_the_fermi_level_eV": {"Cu49": -2.64, "Cu50": -2.64}, "dipole_e_Å": 0.0}, "the free molecule": {"bonded_neighbours_Å": {"Ru65": "10 C at 2.15 to 2.25", "H90": "C82 1.08", "H98": "C88 1.08"}, "bader_charges_e": {"Ru65": 0.73, "H90": 0.01, "H98": 0.01}, "homo_lumo_gap_eV": {"r²SCAN+rVV10": 3.93}}, "the bound molecule": {"bonded_neighbours_Å": {"Cu49": "9 Cu at 2.49 to 2.54", "Cu50": "9 Cu at 2.49 to 2.54", "Ru65": "10 C at 2.15 to 2.25", "H90": "C82 1.09", "H98": "C88 1.09"}, "bader_charges_e": {"Cu49": 0.0, "Cu50": 0.0, "Ru65": 0.74, "H90": -0.01, "H98": -0.01, "sum over the atoms from the gas": -0.02}, "work_function_eV": 3.64, "dipole_e_Å": 0.63}}, "vibrations": {"method": "r²SCAN+rVV10, harmonic, with imaginary wavenumbers written as negative", "moving_atoms": "C14H20Ru", "zero_point_energy_less_the_reactants_eV": -0.05, "wavenumbers_per_cm": [3220, 3205, 3197, 3148, 3118, 3101, 3100, 3097, 3093, 3080, 3072, 3071, 3069, 3028, 3006, 3004, 2996, 2987, 2959, 2952, 1504, 1497, 1493, 1481, 1480, 1478, 1475, 1472, 1471, 1456, 1437, 1419, 1401, 1396, 1390, 1387, 1381, 1376, 1366, 1325, 1294, 1279, 1240, 1227, 1203, 1074, 1072, 1061, 1053, 1049, 1046, 1042, 1026, 1024, 1007, 992, 978, 931, 929, 911, 902, 895, 880, 874, 851, 840, 818, 810, 807, 781, 757, 682, 614, 611, 597, 556, 533, 468, 448, 445, 431, 413, 408, 377, 331, 329, 307, 250, 232, 226, 214, 205, 183, 180, 143, 115, 92, 77, 55, 46, 40, 30, 28, 10, 3]}, "positions_Å": "Cu49 -0.02 5.81 12.13; Cu50 -1.28 8.00 12.13; Ru65 1.08 7.84 16.29; C66 2.87 8.92 15.62; C67 3.31 7.73 16.28; C68 4.15 6.65 15.67; C69 5.64 6.98 15.72; C70 2.89 7.81 17.64; C71 2.18 9.04 17.82; C72 2.16 9.72 16.57; H73 3.08 9.18 14.59; H74 3.96 5.70 16.18; H75 3.85 6.51 14.62; H76 5.98 7.10 16.76; H77 5.85 7.92 15.19; H78 6.23 6.19 15.25; H79 3.05 7.05 18.39; H80 1.73 9.38 18.74; H81 1.71 10.68 16.37; C82 0.63 6.03 15.21; C83 0.09 5.93 16.53; C84 0.54 4.82 17.44; C85 -0.76 6.94 17.06; C86 -1.04 8.21 16.48; C87 -1.66 9.28 17.34; C88 -0.61 8.52 15.15; H89 1.44 5.33 14.98; H90 -0.01 6.22 14.35; H91 1.56 4.51 17.20; H92 -0.11 3.94 17.30; H93 0.50 5.11 18.49; H94 -1.02 6.83 18.11; H95 -1.48 9.11 18.40; H96 -2.74 9.31 17.17; H97 -1.26 10.26 17.07; H98 -0.84 7.84 14.32; H99 -0.67 9.57 14.87"}, "reactions": [{"sort": "scission of one of its C–H bonds", "equation": "Ru(EtCp)(dmpd) → C₁₄H₁₉Ru* + H*, by C–H scission", "reacting_bonds": {"where_the_path's_search_began": "at a C bonded to two C, one H and one Ru, over one Cu atom", "bonds_to_break": ["C66–H73"], "pairs_that_the_search_drew_together": ["H73–Cu59", "C66–Cu59"]}, "outcome": "One saddle was found on the path.", "doubts": ["Some of these results are doubtful; see the notes after them."], "values": [{"quantity": "barrier, from the bound molecule to the highest saddle", "eV": {"r²SCAN+rVV10": 1.08, "optB88-vdW": 1.34, "rev-vdW-DF2": 1.23, "RPBE": 1.82}, "agreement": "The slab's 3 methods with dispersion span 0.26 eV, or 24% of r²SCAN+rVV10's value."}, {"quantity": "energy of the highest saddle, from the reactants apart", "eV": {"r²SCAN+rVV10": -0.08, "optB88-vdW": 0.19, "rev-vdW-DF2": 0.33, "RPBE": 2.34}, "agreement": "The slab's 3 methods with dispersion disagree on the sign, and span 0.41 eV, about a value near zero. RPBE, without dispersion, has the opposite sign to r²SCAN+rVV10."}, {"quantity": "reaction energy with all the products on the surface, from the reactants apart", "eV": {"r²SCAN+rVV10": -1.04, "optB88-vdW": -0.63, "rev-vdW-DF2": -0.49, "RPBE": 1.67}, "agreement": "The slab's 3 methods with dispersion agree on the sign, and span 0.55 eV, or 53% of r²SCAN+rVV10's value. RPBE, without dispersion, has the opposite sign to r²SCAN+rVV10."}], "states": [{"state": "the path's start", "is": "a minimum", "energy_eV": -1.15, "lengths_Å": {"C66–H73": 1.08, "H73–Cu59": 3.25, "C66–Cu59": 3.92}, "bonded_neighbours_Å": {"Cu59": "9 Cu at 2.50 to 2.54", "C66": "H73 1.08, C67 1.43, C72 1.43, Ru65 2.19", "H73": "C66 1.08"}, "bader_charges_e": {"Cu59": 0.01, "C66": -0.14, "H73": 0.05, "sum over the atoms from the gas": -0.02}, "work_function_eV": 3.64, "dipole_e_Å": 0.63}, {"state": "the saddle", "is": "a saddle", "energy_eV": -0.08, "lengths_Å": {"C66–H73": 1.62, "H73–Cu59": 1.66, "C66–Cu59": 2.02}, "imaginary_wavenumber_per_cm": 891, "bonded_neighbours_Å": {"Cu59": "H73 1.66, C66 2.02, 9 Cu at 2.51 to 2.68", "C66": "C72 1.45, C67 1.45, Cu59 2.02, Ru65 2.21", "H73": "Cu59 1.66, Cu60 1.85"}, "bader_charges_e": {"Cu59": 0.21, "C66": -0.31, "H73": -0.09, "sum over the atoms from the gas": -0.28}, "work_function_eV": 3.1, "dipole_e_Å": 0.89, "other_bonds_since_the_reactants": "Cu60–H73 formed"}, {"state": "the path's end", "is": "a minimum", "energy_eV": -1.04, "lengths_Å": {"C66–H73": 2.9, "H73–Cu59": 1.77, "C66–Cu59": 2.13}, "bonded_neighbours_Å": {"Cu59": "H73 1.77, C66 2.13, 9 Cu at 2.47 to 2.69", "C66": "C72 1.46, C67 1.47, Cu54 2.04, Cu59 2.13, Ru65 2.25", "H73": "Cu64 1.69, Cu60 1.72, Cu59 1.77"}, "bader_charges_e": {"Cu59": 0.23, "C66": -0.39, "H73": -0.31, "sum over the atoms from the gas": -0.64}, "work_function_eV": 3.02, "dipole_e_Å": 0.94, "other_bonds_since_the_reactants": "Cu54–C66, Cu60–H73 and Cu64–H73 formed"}], "vibrations_at_its_top": {"method": "r²SCAN+rVV10, harmonic, with imaginary wavenumbers written as negative", "moving_atoms": "C14H20Ru", "zero_point_energy_less_the_reactants_eV": -0.25, "wavenumbers_per_cm": [3211, 3188, 3143, 3139, 3130, 3117, 3108, 3101, 3078, 3073, 3071, 3060, 3058, 3049, 3028, 3009, 3006, 2986, 2882, 1506, 1504, 1485, 1483, 1479, 1475, 1473, 1468, 1451, 1448, 1438, 1407, 1404, 1390, 1389, 1387, 1377, 1373, 1322, 1309, 1294, 1243, 1225, 1204, 1165, 1132, 1082, 1075, 1068, 1049, 1045, 1041, 1026, 1017, 1008, 994, 983, 937, 930, 907, 905, 898, 878, 876, 849, 837, 820, 805, 764, 760, 678, 621, 613, 599, 589, 560, 529, 468, 442, 431, 426, 414, 395, 361, 344, 335, 309, 252, 229, 223, 221, 210, 190, 183, 176, 148, 135, 98, 94, 88, 63, 38, 35, 27, 14, -895]}, "positions_Å": {"the saddle": "Cu59 7.55 1.43 12.38; Cu60 6.29 3.67 12.15; Ru65 7.25 -0.09 15.66; C66 7.36 1.70 14.37; C67 8.36 1.79 15.43; C68 9.83 1.96 15.28; C69 10.26 3.42 15.42; C70 7.68 1.83 16.68; C71 6.28 1.77 16.45; C72 6.08 1.67 15.05; H73 7.54 2.85 13.24; H74 10.36 1.36 16.03; H75 10.15 1.57 14.30; H76 10.05 3.80 16.42; H77 9.72 4.06 14.71; H78 11.33 3.54 15.22; H79 8.16 1.89 17.65; H80 5.51 1.76 17.20; H81 5.12 1.60 14.56; C82 8.77 -1.60 15.23; C83 8.54 -1.54 16.63; C84 9.68 -1.21 17.57; C85 7.24 -1.66 17.19; C86 6.00 -1.67 16.48; C87 4.73 -1.43 17.25; C88 5.97 -1.77 15.06; H89 9.76 -1.28 14.90; H90 8.37 -2.40 14.62; H91 10.43 -0.62 17.05; H92 10.16 -2.13 17.90; H93 9.34 -0.66 18.45; H94 7.16 -1.47 18.26; H95 4.90 -0.91 18.19; H96 4.25 -2.39 17.47; H97 4.02 -0.86 16.64; H98 6.54 -2.53 14.54; H99 5.00 -1.58 14.61", "the path's end": "Cu54 6.32 -0.74 12.44; Cu59 7.52 1.42 12.38; Cu60 6.29 3.65 12.17; Cu64 8.80 3.63 12.17; Ru65 5.89 -1.16 15.47; C66 6.76 0.39 14.08; C67 7.69 0.08 15.18; C68 9.11 -0.37 15.11; C69 10.09 0.79 15.28; C70 7.08 0.45 16.42; C71 5.78 0.97 16.17; C72 5.58 0.90 14.77; H73 7.56 3.02 13.14; H74 9.30 -1.12 15.88; H75 9.29 -0.88 14.15; H76 10.02 1.21 16.29; H77 9.86 1.60 14.57; H78 11.11 0.47 15.09; H79 7.55 0.35 17.39; H80 5.07 1.31 16.90; H81 4.65 1.21 14.28; C82 6.58 -3.21 15.11; C83 6.51 -2.97 16.50; C84 7.73 -3.12 17.37; C85 5.32 -2.47 17.12; C86 4.15 -1.99 16.46; C87 3.16 -1.19 17.26; C88 3.97 -2.14 15.06; H89 7.58 -3.39 14.71; H90 5.82 -3.79 14.59; H91 8.64 -3.04 16.76; H92 7.73 -4.12 17.82; H93 7.77 -2.38 18.17; H94 5.41 -2.21 18.17; H95 3.61 -0.75 18.15; H96 2.34 -1.84 17.58; H97 2.73 -0.39 16.65; H98 4.11 -3.10 14.57; H99 3.14 -1.57 14.63"}, "notes_on_the_results": {"doubts": ["In the saddle the molecule comes within 2.7 Å of its periodic image, so the values are those of a crowded layer."]}}, {"sort": "scission of its Ru–EtCp bond", "equation": "Ru(EtCp)(dmpd) → Ru(dmpd)* + EtCp*", "reacting_bonds": {"where_the_path's_search_began": "with the molecule's Ru brought to a Cu atom bonded to nine Cu, and its C to a Cu atom bonded to nine Cu", "bonds_to_break": ["Ru65–C66", "Ru65–C67", "Ru65–C70", "Ru65–C71", "Ru65–C72"], "pairs_that_the_search_drew_together": ["Ru65–Cu54", "C66–Cu59"]}, "outcome": "Two saddles were found on the path.", "doubts": ["Some of these results are doubtful; see the notes after them."], "values": [{"quantity": "barrier, from the bound molecule to the highest saddle", "eV": {"r²SCAN+rVV10": 1.18, "optB88-vdW": 1.5, "rev-vdW-DF2": 1.41, "RPBE": 2.41}, "agreement": "The slab's 3 methods with dispersion span 0.32 eV, or 27% of r²SCAN+rVV10's value."}, {"quantity": "energy of the highest saddle, from the reactants apart", "eV": {"r²SCAN+rVV10": 0.02, "optB88-vdW": 0.34, "rev-vdW-DF2": 0.5, "RPBE": 2.93}, "agreement": "The slab's 3 methods with dispersion agree on the sign, and span 0.48 eV."}, {"quantity": "reaction energy with all the products on the surface, from the reactants apart", "eV": {"r²SCAN+rVV10": -0.92, "optB88-vdW": -0.52, "rev-vdW-DF2": -0.3, "RPBE": 2.43}, "agreement": "The slab's 3 methods with dispersion agree on the sign, and span 0.62 eV, or 67% of r²SCAN+rVV10's value. RPBE, without dispersion, has the opposite sign to r²SCAN+rVV10."}], "notes": ["Where two minima follow each other on the path, the saddle between them wasn't located. They can differ in conformation or in bonding."], "states": [{"state": "saddle 1", "is": "a saddle", "energy_eV": 0.02, "lengths_Å": {"Ru65–C66": 2.98, "Ru65–C67": 2.41, "Ru65–C70": 2.14, "Ru65–C71": 2.33, "Ru65–C72": 2.83, "Ru65–Cu54": 2.94, "C66–Cu59": 2.19}, "imaginary_wavenumber_per_cm": 52, "bonded_neighbours_Å": {"Cu54": "9 Cu at 2.47 to 2.61, Ru65 2.94", "Cu59": "C66 2.19, 9 Cu at 2.47 to 2.72, Ru65 2.88", "Ru65": "8 C at 2.14 to 2.41, Cu59 2.88, Cu54 2.94, Cu55 2.95", "C66": "H73 1.12, C72 1.45, C67 1.49, Cu59 2.19, Cu63 2.24", "C67": "C70 1.42, C66 1.49, C68 1.50, Ru65 2.41", "C70": "H79 1.08, C67 1.42, C71 1.43, Ru65 2.14", "C71": "H80 1.08, C72 1.40, C70 1.43, Ru65 2.33", "C72": "H81 1.09, C71 1.40, C66 1.45"}, "bader_charges_e": {"Cu54": 0.05, "Cu59": 0.11, "Ru65": 0.61, "C66": -0.22, "C67": -0.1, "C70": -0.11, "C71": -0.12, "C72": -0.09, "sum over the atoms from the gas": -0.25}, "work_function_eV": 2.82, "dipole_e_Å": 1.03, "other_bonds_since_the_reactants": "Cu55–Ru65 and Cu63–C66 formed"}, {"state": "the path's end", "is": "a minimum", "energy_eV": -0.92, "lengths_Å": {"Ru65–C66": 4.18, "Ru65–C67": 4.63, "Ru65–C70": 3.81, "Ru65–C71": 4.91, "Ru65–C72": 4.66, "Ru65–Cu54": 3.09, "C66–Cu59": 4.87}, "bonded_neighbours_Å": {"Cu54": "9 Cu at 2.47 to 2.59", "Cu59": "9 Cu at 2.47 to 2.55", "Ru65": "C88 2.12, C82 2.13, C83 2.15, C86 2.17, C85 2.20, Cu58 2.39, Cu53 2.59, Cu57 2.79", "C66": "H73 1.08, C67 1.42, C72 1.43, Cu52 2.19", "C67": "C70 1.42, C66 1.42, C68 1.50", "C70": "H79 1.08, C67 1.42, C71 1.44, Cu63 2.34", "C71": "H80 1.08, C72 1.42, C70 1.44, Cu64 2.14", "C72": "H81 1.09, C71 1.42, C66 1.43"}, "bader_charges_e": {"Cu54": 0.0, "Cu59": 0.01, "Ru65": 0.4, "C66": -0.15, "C67": -0.07, "C70": -0.15, "C71": -0.15, "C72": -0.14, "sum over the atoms from the gas": -0.31}, "work_function_eV": 3.53, "dipole_e_Å": 0.69, "other_bonds_since_the_reactants": "Cu52–C66, Cu53–Ru65, Cu57–Ru65, Cu58–Ru65, Cu63–C70 and Cu64–C71 formed"}], "notes_on_the_results": {"doubts": ["Ru65–C71 parted between intermediate 1 and intermediate 2, where no saddle was located, so the saddles given are those of other parts of the step.", "In saddle 1 the molecule comes within 2.3 Å of its periodic image, so the values are those of a crowded layer."]}}, {"sort": "scission of its Ru–dmpd bond", "equation": "Ru(EtCp)(dmpd) → Ru(EtCp)* + dmpd*", "reacting_bonds": {"where_the_path's_search_began": "over one Cu atom", "bonds_to_break": ["Ru65–C82", "Ru65–C83", "Ru65–C85", "Ru65–C86", "Ru65–C88"], "pairs_that_the_search_drew_together": ["Ru65–Cu54", "C88–Cu54"]}, "outcome": "5 saddles were found on the path. The product has a lower form, which a learned potential found and DFT relaxed, and the way to it wasn't calculated. The reaction energy is that form's.", "doubts": ["Some of these results are doubtful; see the notes after them."], "values": [{"quantity": "barrier, from the bound molecule to the highest saddle", "eV": {"r²SCAN+rVV10": 1.38, "optB88-vdW": 1.51, "rev-vdW-DF2": 1.53, "RPBE": 2.16}, "agreement": "The slab's 3 methods with dispersion span 0.15 eV, or 11% of r²SCAN+rVV10's value."}, {"quantity": "energy of the highest saddle, from the reactants apart", "eV": {"r²SCAN+rVV10": 0.22, "optB88-vdW": 0.36, "rev-vdW-DF2": 0.63, "RPBE": 2.68}, "agreement": "The slab's 3 methods with dispersion agree on the sign, and span 0.41 eV, or 186% of r²SCAN+rVV10's value. RPBE, without dispersion, has the same sign as r²SCAN+rVV10."}, {"quantity": "reaction energy with all the products on the surface, from the reactants apart", "eV": {"r²SCAN+rVV10": -0.26, "optB88-vdW": -0.08, "rev-vdW-DF2": 0.21, "RPBE": 2.21}, "agreement": "The slab's 3 methods with dispersion disagree on the sign, and span 0.47 eV, or 181% of r²SCAN+rVV10's value. RPBE, without dispersion, has the opposite sign to r²SCAN+rVV10."}], "notes": ["Where two minima follow each other on the path, the saddle between them wasn't located. They can differ in conformation or in bonding."], "states": [{"state": "saddle 1", "is": "a saddle", "energy_eV": 0.22, "lengths_Å": {"Ru65–C82": 2.16, "Ru65–C83": 2.58, "Ru65–C85": 2.65, "Ru65–C86": 2.21, "Ru65–C88": 2.2, "Ru65–Cu54": 3.03, "C88–Cu54": 2.47}, "imaginary_wavenumber_per_cm": 148, "bonded_neighbours_Å": {"Cu54": "9 Cu at 2.47 to 2.65", "Ru65": "8 C at 2.16 to 2.27", "C82": "H89 1.09, H90 1.10, C83 1.47, Ru65 2.16", "C83": "C85 1.38, C82 1.47, C84 1.50", "C85": "H94 1.09, C83 1.38, C86 1.45", "C86": "C88 1.43, C85 1.45, C87 1.50, Ru65 2.21", "C88": "H98 1.09, H99 1.10, C86 1.43, Ru65 2.20"}, "bader_charges_e": {"Cu54": 0.09, "Ru65": 0.67, "C82": -0.23, "C83": -0.03, "C85": -0.04, "C86": -0.09, "C88": -0.22, "sum over the atoms from the gas": -0.08}, "moments_muB": {"cell": 0.64, "Cu54": 0.0, "Ru65": 0.36, "C82": 0.03, "C83": 0.06, "C85": 0.07, "C86": 0.04, "C88": 0.0}, "work_function_eV": 2.97, "dipole_e_Å": 0.96}, {"state": "the settled product", "bonded_neighbours_Å": {"Cu54": "9 Cu at 2.47 to 2.58", "Ru65": "C72 2.15, C71 2.15, C66 2.15, C70 2.16, C67 2.16, Cu58 2.35, Cu63 2.52, Cu59 2.61", "C82": "H89 1.08, H90 1.09, C83 1.34", "C83": "C82 1.34, C85 1.46, C84 1.51", "C85": "H94 1.09, C86 1.36, C83 1.46", "C86": "C85 1.36, C88 1.48, C87 1.50", "C88": "H98 1.10, H99 1.12, C86 1.48, Cu53 2.16, Cu52 2.30"}, "bader_charges_e": {"Cu54": -0.01, "Ru65": 0.33, "C82": -0.08, "C83": -0.01, "C85": -0.04, "C86": 0.0, "C88": -0.29}, "work_function_eV": 3.75, "dipole_e_Å": 0.58}], "notes_on_the_results": {"doubts": ["Ru65–C86 parted between intermediate 1 and intermediate 2, where no saddle was located, so the saddles given are those of other parts of the step.", "Intermediate 4 lies 0.42 eV above intermediate 3. No path up to it was converged, so a higher saddle may lie there.", "In saddle 1 the molecule comes within 2.5 Å of its periodic image, so the values are those of a crowded layer.", "The single point of saddle 1 has a force of 0.49 eV/Å, where the run that made its structure had 0.01. That run had no spin, and the single point has moments."]}}], "rates": {"about": "Rates are by transition-state theory, from each named method's energies on r²SCAN+rVV10's structures, with a value for each temperature. The spread is the range of the methods' logarithms. rev-vdW-DF2 and optB88-vdW are close kin, so their agreement shows little. Gases are ideal, with their translation, rigid rotation, symmetry number and spin. Calculated vibrations are r²SCAN+rVV10's harmonic ones, of the whole molecule and of the surface's light atoms that it engages. A small imaginary one counts as real, and any under 50 cm⁻¹ is raised to that. Estimated vibrations come from a rule of ours, which turns a gas's rigid motions into soft vibrations and is fitted to calculated ones, so their prefactors are only typical ones. On 919 calculated states, most of them outside that fit, it misses the free energy's thermal part by 12% on average (about 13-fold in a rate at 280 °C), and by far more with bulky ligands, so it's shifted to match a like calculated state where there is one. Every site is taken to cover 0.2 nm², to match the calculated one, to ignore its neighbours and to trap each molecule that strikes it while it's empty. Desorption follows from that by detailed balance. “At once” marks a constant over kT/h, about 10¹³ s⁻¹, where this theory fails and no spread is given. A reaction's rate is how fast an unreacted site is converted for good, if that were its only reaction. A product can fall back until its by-product leaves, or until a further step uses it up, which is assumed to take a second. Only the time that a site spends unreacted is counted, so a rate can exceed that step's. An H atom that splits off an arriving molecule on a metal is assumed not to return. The rate includes the wait for a molecule, so it can't exceed the collisions, and methods that all reach that limit may still differ on the barrier. Tunnelling, other conformers and a weakly bound molecule's free gliding are left out, so the spread isn't the whole error. These are single steps on an ideal face, and not rates of growth.", "celsius": [150, 250, 350, 450], "gas_pressure_Pa": 10, "log10_collisions_with_a_site_per_second": [4.2, 4.1, 4.1, 4.1], "the_whole_molecule": {"vibrations": "calculated", "entropy_of_adsorption_J_per_mol_K_at_250_C_and_1_bar": -181, "desorption": {"log10_prefactor_per_second_at_250_C": 17.4, "arrhenius_activation_energy_eV_at_250_C": {"r²SCAN+rVV10": 1.1, "rev-vdW-DF2": 0.85, "optB88-vdW": 1.1}, "log10_rate_constant_per_second": {"r²SCAN+rVV10": [4.2, 6.8, 8.4, 9.6], "rev-vdW-DF2": [7.2, 9.2, 10.5, 11.4], "optB88-vdW": [4.2, 6.7, 8.4, 9.6], "spread": [3.0, 2.5, 2.1, 1.8]}}, "log10_share_of_sites_taken_if_it_did_not_react": {"r²SCAN+rVV10": [-0.3, -2.6, -4.3, -5.6], "rev-vdW-DF2": [-3.1, -5.1, -6.4, -7.3], "optB88-vdW": [-0.3, -2.6, -4.3, -5.5], "spread": [2.8, 2.5, 2.1, 1.8]}}, "reactions": [{"equation": "Ru(EtCp)(dmpd) → C₁₄H₁₉Ru* + H*, by C–H scission", "note": "By r²SCAN+rVV10 at 150 °C its H could return within a second, so its rate holds only if that H is carried off.", "vibrations": "calculated", "over_its_transition_state_from_the_bound_molecule": {"log10_prefactor_per_second_at_250_C": 12.5, "arrhenius_activation_energy_eV_at_250_C": {"r²SCAN+rVV10": 0.92, "rev-vdW-DF2": 1.08, "optB88-vdW": 1.18}, "log10_rate_constant_per_second": {"r²SCAN+rVV10": [1.6, 3.7, 5.1, 6.1], "rev-vdW-DF2": [-0.3, 2.2, 3.8, 5.1], "optB88-vdW": [-1.6, 1.1, 3.0, 4.3], "spread": [3.2, 2.6, 2.1, 1.8]}}, "log10_reverse_rate_constant_per_second": {"r²SCAN+rVV10": [2.4, 4.5, 6.0, 7.0], "rev-vdW-DF2": [4.1, 5.9, 7.1, 8.0], "optB88-vdW": [4.1, 5.9, 7.1, 8.0], "spread": [1.7, 1.4, 1.1, 1.0]}, "log10_chance_that_a_colliding_molecule_reacts_before_it_leaves": {"r²SCAN+rVV10": [-2.6, -3.1, -3.3, -3.5], "rev-vdW-DF2": [-7.5, -7.0, -6.6, -6.3], "optB88-vdW": [-5.8, -5.6, -5.5, -5.3], "spread": [4.9, 3.9, 3.3, 2.8]}, "log10_rate_per_site_per_second_if_it_were_the_only_reaction": {"r²SCAN+rVV10": [1.3, 1.0, 0.7, 0.6], "rev-vdW-DF2": [-3.3, -2.9, -2.6, -2.3], "optB88-vdW": [-1.9, -1.5, -1.4, -1.2], "spread": [4.6, 3.9, 3.3, 2.9]}}, {"equation": "Ru(EtCp)(dmpd) → Ru(dmpd)* + EtCp*", "note": "By r²SCAN+rVV10 at 150 °C its product mostly falls back, so its rate rests on the assumed further step, and would be higher if that is quicker, as when its parts move apart on the metal or one of them desorbs.", "vibrations": "calculated and estimated", "over_its_transition_state_from_the_bound_molecule": {"log10_prefactor_per_second_at_250_C": 12.1, "log10_rate_constant_per_second": {"r²SCAN+rVV10": [-1.2, 1.3, 3.1, 4.3], "rev-vdW-DF2": [-3.9, -0.9, 1.2, 2.7], "optB88-vdW": [-5.1, -1.8, 0.5, 2.1], "spread": [3.9, 3.1, 2.6, 2.2]}}, "log10_rate_per_site_per_second_if_it_were_the_only_reaction": {"r²SCAN+rVV10": [-3.1, -5.0, -6.5, -7.6], "rev-vdW-DF2": [-10.2, -11.0, -11.6, -11.9], "optB88-vdW": [-7.8, -8.9, -9.7, -10.4], "spread": [7.1, 6.0, 5.1, 4.3]}}, {"equation": "Ru(EtCp)(dmpd) → Ru(EtCp)* + dmpd*", "note": "By r²SCAN+rVV10 at 150 °C its product mostly falls back, so its rate rests on the assumed further step, and would be higher if that is quicker, as when its parts move apart on the metal or one of them desorbs.", "vibrations": "calculated and estimated", "over_its_transition_state_from_the_bound_molecule": {"log10_prefactor_per_second_at_250_C": 12.9, "log10_rate_constant_per_second": {"r²SCAN+rVV10": [-2.8, 0.2, 2.2, 3.7], "rev-vdW-DF2": [-4.6, -1.3, 1.0, 2.6], "optB88-vdW": [-4.5, -1.1, 1.1, 2.7], "spread": [1.8, 1.5, 1.2, 1.1]}}, "log10_rate_per_site_per_second_if_it_were_the_only_reaction": {"r²SCAN+rVV10": [-10.9, -11.3, -11.8, -12.2], "rev-vdW-DF2": [-16.2, -15.9, -15.6, -15.4], "optB88-vdW": [-13.1, -13.1, -13.3, -13.4], "spread": [5.3, 4.6, 3.8, 3.2]}}]}, "notes_on_the_results": {"doubts": ["The bound molecule comes within 2.6 Å of its periodic image, so its energy includes that contact."]}, "run_times": ["placing of the adsorbate's starts, by geometry alone: 7 s on 4 vCPUs (Intel Xeon).", "relaxations with a learned potential, and not DFT, 2 runs (99 atoms): 1 to 34 s each on one shared H100.", "anneals by molecular dynamics, and relaxations with a learned potential, and not DFT, 4 runs (99 atoms): 29 to 81 s each on one shared H100.", "search for poses with the learned potential PET-MAD-S 1.6.0 and D3 (99 atoms): 1,228 s on 16 vCPUs (AMD EPYC).", "r²SCAN+rVV10 relaxation, with the learned potential PET-MAD choosing the steps, 11 runs (64 to 99 atoms): 88 to 729 s each on 16 vCPUs (AMD EPYC, Intel Xeon).", "r²SCAN+rVV10 single point, with a search for lower electronic states, 29 runs (64 to 99 atoms): 512 to 2,069 s each on 16 vCPUs (AMD EPYC, Intel Xeon).", "r²SCAN+rVV10 relaxation of a molecule in the DFT code, with the learned potential PET-MAD choosing the steps (35 atoms): 41 s on 16 vCPUs (AMD EPYC).", "r²SCAN+rVV10 single point of a molecule in the DFT code, with a search for lower electronic states (35 atoms): 61 s on 16 vCPUs (AMD EPYC).", "search for the step's paths with the learned potential PET-MAD and D3(BJ), 3 runs (99 atoms): 2,138 to 12,281 s each on 16 vCPUs (AMD EPYC).", "r²SCAN+rVV10 search for saddles and their ends in the DFT code, with the learned potential PET-MAD choosing the steps, 3 runs (99 atoms): 9,957 to 34,280 s each on 16 vCPUs (AMD EPYC, Intel Xeon).", "r²SCAN+rVV10 search for saddles and their ends in the DFT code, with the learned potential PET-MAD choosing the steps (99 atoms): 54,032 s on 32 vCPUs (Intel Xeon).", "rev-vdW-DF2 single point, with a search for lower electronic states, 3 runs (64 to 99 atoms): 217 to 532 s each on 16 vCPUs (AMD EPYC).", "optB88-vdW single point, with a search for lower electronic states, 3 runs (64 to 99 atoms): 224 to 408 s each on 16 vCPUs (AMD EPYC).", "RPBE single point, with a search for lower electronic states, 3 runs (64 to 99 atoms): 202 to 971 s each on 16 vCPUs (AMD EPYC, Intel Xeon).", "rev-vdW-DF2 single point of a molecule in the DFT code, with a search for lower electronic states (35 atoms): 25 s on 16 vCPUs (Intel Xeon).", "optB88-vdW single point of a molecule in the DFT code, with a search for lower electronic states (35 atoms): 23 s on 16 vCPUs (AMD EPYC).", "RPBE single point of a molecule in the DFT code, with a search for lower electronic states (35 atoms): 19 s on 16 vCPUs (AMD EPYC).", "rev-vdW-DF2 single points on 7 structures in the DFT code, with a search for lower electronic states (99 atoms): 1,921 s on 32 vCPUs (AMD EPYC).", "optB88-vdW single points on 7 structures in the DFT code, with a search for lower electronic states (99 atoms): 4,432 s on 32 vCPUs (Intel Xeon).", "RPBE single points on 7 structures in the DFT code, with a search for lower electronic states (99 atoms): 4,210 s on 32 vCPUs (Intel Xeon).", "rev-vdW-DF2 single points on 4 structures in the DFT code, with a search for lower electronic states (99 atoms): 2,176 s on 16 vCPUs (AMD EPYC).", "optB88-vdW single points on 4 structures in the DFT code, with a search for lower electronic states (99 atoms): 2,128 s on 16 vCPUs (AMD EPYC).", "RPBE single points on 4 structures in the DFT code, with a search for lower electronic states (99 atoms): 1,771 s on 16 vCPUs (Intel Xeon).", "rev-vdW-DF2 single points on 3 structures in the DFT code, with a search for lower electronic states (99 atoms): 1,562 s on 16 vCPUs (AMD EPYC).", "optB88-vdW single points on 3 structures in the DFT code, with a search for lower electronic states (99 atoms): 3,637 s on 16 vCPUs (AMD EPYC).", "RPBE single points on 3 structures in the DFT code, with a search for lower electronic states (99 atoms): 1,365 s on 16 vCPUs (AMD EPYC).", "r²SCAN+rVV10 force constants by finite differences in the DFT code, 16 runs (35 to 99 atoms): 3,012 to 15,399 s each on 16 vCPUs (AMD EPYC, Intel Xeon)."]}